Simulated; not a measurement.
{"material": "amorphous Pr₀.₇Ga₀.₃O₁.₅ on GaN", "family": "amorphous insulators on GaN and silicon carbide", "design": {"channel": "GaN", "host": "Pr", "guest": "Ga", "share": 0.3, "nitrogen": 0}, "what": "one periodic stack of amorphous Pr₀.₇Ga₀.₃O₁.₅ and GaN(0001), with two interfaces", "formula": "Ga132Pr28H18N120O69", "method": "Quenched from the melt with the learned potential PET-MAD, and partly relaxed in r²SCAN (our DFT code) with the channel's inner planes held. The barriers use this stack's line-up, HSE06 edges for the channel, and dielectric-dependent PBE0 edges for the vibrating glass. The channel is two mirrored halves, whose backs are capped with hydrogen and face each other across a gap.", "check_against_measurements": {"summary": "Barriers for holes were compared with 18 photoemission values from three groups, mostly of simple oxides on GaN. A change of insulator within one group's values was 0.63 eV off, against 1.03 eV for predicting no change, but among the metal oxides alone it was hardly better than predicting no change. Barriers for electrons failed the same check (1.6 eV off, no better than no change), and oxynitrides, the interface's own dipole and the other properties are unchecked.", "properties": {"barrier for holes": {"bar": "missed, with an error in a change of 0.63 eV, where 0.5 was allowed and predicting no change gives 1.03", "least_change_taken_as_resolved": "0.65 eV"}}, "failed": {"barrier for electrons": "an error in a change of 1.63 eV, against a bar of 0.50 and 1.60 for predicting no change"}}, "known_limit": "Against 12 measured cases on GaN and SiC, ten of this method's conduction edges were within about 0.8 eV, as often high as low. MgO's was about 3 eV too low, and that of an oxide of Al and Ti 1.5 eV too high. So a change in the barrier for electrons between insulators was no better than predicting none. Where our DFT code holds a lanthanide's 4f shell in the core, it uses pslibrary's PAW files with an added f projector. That projector was set by agreement with VASP, so a repeat in VASP isn't wholly independent.", "caveats": ["The learned potential treated Pr as La. DFT has Pr with its 4f shell in the core, so the edges leave out any 4f levels.", "By our own rule, a cell is partly crystallised if its cations' strongest Bragg peak is over half a perfect crystal's. Glassy ones have 0.15 to 0.4 of it, and some lie between.", "The hybrid's gaps of these glasses can miss those of real films by about 2 eV either way. Silica's is 9.9 eV against a measured 8.9 (Afanas'ev and Stesmans, 2000), and MgO's barriers on GaN are 2.3 eV for holes and 0.1 for electrons, against a measured 1.2 and 2.8 (Supardan and colleagues, 2019)."], "quench_ps": 13.8, "partly_crystallised": false, "strongest_bragg_peak_of_the_cations": 0.187, "barriers_ev": {"electrons": 1.367, "holes": 0.634}, "r2scan_gap_at_one_k_point_ev": 1.816, "largest_force_left_ev_angstrom": 0.288, "structure_from_learned_potential": {"lattice_angstrom": [[9.567, 5.524, 0.0], [-9.567, 5.524, 0.0], [0.0, 0.0, 46.572]], "sites_fractional": [["Ga", 0.0021, 0.4984, 0.593], ["Ga", 0.1638, 0.8336, 0.604], ["Ga", 0.005, 0.0048, 0.6029], ["Ga", 0.1684, 0.3398, 0.6016], ["Ga", 0.3482, 0.6719, 0.6033], ["Ga", 0.3361, 0.1745, 0.6044], ["Ga", 0.504, 0.5037, 0.5928], ["Ga", 0.6722, 0.8381, 0.6044], ["Ga", 0.5025, 0.9997, 0.6024], ["Ga", 0.6719, 0.3294, 0.603], ["Ga", 0.8273, 0.6606, 0.6039], ["Ga", 0.8386, 0.1668, 0.6025], ["N", 0.1728, 0.6675, 0.5898], ["N", 0.3333, 0.0031, 0.5904], ["N", 0.1714, 0.173, 0.5887], ["N", 0.3369, 0.5032, 0.5872], ["N", 0.5069, 0.8373, 0.5882], ["N", 0.5073, 0.3363, 0.5889], ["N", 0.6698, 0.6716, 0.5875], ["N", 0.8378, 0.0013, 0.5887], ["N", 0.6697, 0.1656, 0.5882], ["N", 0.834, 0.4988, 0.5884], ["N", 0.9959, 0.8297, 0.5898], ["N", 0.0001, 0.3317, 0.5863], ["Ga", 0.1701, 0.6697, 0.5463], ["Ga", 0.3336, 0.0007, 0.5477], ["Ga", 0.1672, 0.1668, 0.547], ["Ga", 0.3315, 0.5004, 0.5453], ["Ga", 0.5019, 0.8344, 0.5468], ["Ga", 0.5003, 0.3308, 0.5459], ["Ga", 0.6696, 0.6705, 0.5456], ["Ga", 0.8338, 0.9999, 0.5471], ["Ga", 0.6672, 0.1659, 0.5467], ["Ga", 0.831, 0.5, 0.5458], ["Ga", 0.9995, 0.8333, 0.5475], ["Ga", 0.9993, 0.3304, 0.5449], ["N", 0.0, 0.5, 0.5329], ["N", 0.1667, 0.8333, 0.5329], ["N", 0.0, 0.0, 0.5329], ["N", 0.1667, 0.3333, 0.5329], ["N", 0.3333, 0.6667, 0.5329], ["N", 0.3333, 0.1667, 0.5329], ["N", 0.5, 0.5, 0.5329], ["N", 0.6667, 0.8333, 0.5329], ["N", 0.5, 0.0, 0.5329], ["N", 0.6667, 0.3333, 0.5329], ["N", 0.8333, 0.6667, 0.5329], ["N", 0.8333, 0.1667, 0.5329], ["Ga", 0.0, 0.5, 0.4909], ["Ga", 0.1667, 0.8333, 0.4909], ["Ga", 0.0, 0.0, 0.4909], ["Ga", 0.1667, 0.3333, 0.4909], ["Ga", 0.3333, 0.6667, 0.4909], ["Ga", 0.3333, 0.1667, 0.4909], ["Ga", 0.5, 0.5, 0.4909], ["Ga", 0.6667, 0.8333, 0.4909], ["Ga", 0.5, 0.0, 0.4909], ["Ga", 0.6667, 0.3333, 0.4909], ["Ga", 0.8333, 0.6667, 0.4909], ["Ga", 0.8333, 0.1667, 0.4909], ["N", 0.1667, 0.6667, 0.4772], ["N", 0.3333, 1.0, 0.4772], ["N", 0.1667, 0.1667, 0.4772], ["N", 0.3333, 0.5, 0.4772], ["N", 0.5, 0.8333, 0.4772], ["N", 0.5, 0.3333, 0.4772], ["N", 0.6667, 0.6667, 0.4772], ["N", 0.8333, 1.0, 0.4772], ["N", 0.6667, 0.1667, 0.4772], ["N", 0.8333, 0.5, 0.4772], ["N", 0.0, 0.8333, 0.4772], ["N", 1.0, 0.3333, 0.4772], ["Ga", 0.1667, 0.6667, 0.4352], ["Ga", 0.3333, 1.0, 0.4352], ["Ga", 0.1667, 0.1667, 0.4352], ["Ga", 0.3333, 0.5, 0.4352], ["Ga", 0.5, 0.8333, 0.4352], ["Ga", 0.5, 0.3333, 0.4352], ["Ga", 0.6667, 0.6667, 0.4352], ["Ga", 0.8333, 1.0, 0.4352], ["Ga", 0.6667, 0.1667, 0.4352], ["Ga", 0.8333, 0.5, 0.4352], ["Ga", 0.0, 0.8333, 0.4352], ["Ga", 1.0, 0.3333, 0.4352], ["N", 0.0, 0.5, 0.4214], ["N", 0.1667, 0.8333, 0.4214], ["N", 0.0, 0.0, 0.4214], ["N", 0.1667, 0.3333, 0.4214], ["N", 0.3333, 0.6667, 0.4214], ["N", 0.3333, 0.1667, 0.4214], ["N", 0.5, 0.5, 0.4214], ["N", 0.6667, 0.8333, 0.4214], ["N", 0.5, 0.0, 0.4214], ["N", 0.6667, 0.3333, 0.4214], ["N", 0.8333, 0.6667, 0.4214], ["N", 0.8333, 0.1667, 0.4214], ["Ga", 0.0, 0.5, 0.3794], ["Ga", 0.1667, 0.8333, 0.3794], ["Ga", 0.0, 0.0, 0.3794], ["Ga", 0.1667, 0.3333, 0.3794], ["Ga", 0.3333, 0.6667, 0.3794], ["Ga", 0.3333, 0.1667, 0.3794], ["Ga", 0.5, 0.5, 0.3794], ["Ga", 0.6667, 0.8333, 0.3794], ["Ga", 0.5, 0.0, 0.3794], ["Ga", 0.6667, 0.3333, 0.3794], ["Ga", 0.8333, 0.6667, 0.3794], ["Ga", 0.8333, 0.1667, 0.3794], ["N", 0.1667, 0.6667, 0.3656], ["N", 0.3333, 1.0, 0.3656], ["N", 0.1667, 0.1667, 0.3656], ["N", 0.3333, 0.5, 0.3656], ["N", 0.5, 0.8333, 0.3656], ["N", 0.5, 0.3333, 0.3656], ["N", 0.6667, 0.6667, 0.3656], ["N", 0.8333, 1.0, 0.3656], ["N", 0.6667, 0.1667, 0.3656], ["N", 0.8333, 0.5, 0.3656], ["N", 0.0, 0.8333, 0.3656], ["N", 1.0, 0.3333, 0.3656], ["H", 0.3333, 1.0, 0.3437], ["H", 0.1667, 0.1667, 0.3437], ["H", 0.3333, 0.5, 0.3437], ["H", 0.5, 0.8333, 0.3437], ["H", 0.6667, 0.6667, 0.3437], ["H", 0.6667, 0.1667, 0.3437], ["H", 0.8333, 0.5, 0.3437], ["H", 0.0, 0.8333, 0.3437], ["H", 1.0, 0.3333, 0.3437], ["Ga", 0.0037, 0.4937, 0.9976], ["Ga", 0.1595, 0.8229, 0.0], ["Ga", 0.0022, 0.003, 0.997], ["Ga", 0.172, 0.3311, 0.0017], ["Ga", 0.3482, 0.6628, 0.0005], ["Ga", 0.3343, 0.1606, 0.0023], ["Ga", 0.4979, 0.4919, 0.9986], ["Ga", 0.6666, 0.8322, 0.009], ["Ga", 0.486, 0.9884, 0.0004], ["Ga", 0.6671, 0.331, 0.9972], ["Ga", 0.8316, 0.6712, 0.9982], ["Ga", 0.8174, 0.1554, 0.001], ["N", 0.1731, 0.6603, 0.0122], ["N", 0.3229, 0.9901, 0.0151], ["N", 0.1666, 0.1626, 0.0143], ["N", 0.3371, 0.4953, 0.015], ["N", 0.5014, 0.8332, 0.016], ["N", 0.5033, 0.3311, 0.0136], ["N", 0.6615, 0.661, 0.0136], ["N", 0.8357, 0.998, 0.0142], ["N", 0.6547, 0.1608, 0.0138], ["N", 0.8372, 0.5022, 0.0112], ["N", 0.9968, 0.834, 0.0129], ["N", 0.9957, 0.3236, 0.0124], ["Ga", 0.1672, 0.6656, 0.055], ["Ga", 0.3317, 0.9986, 0.0563], ["Ga", 0.1664, 0.1657, 0.0559], ["Ga", 0.3343, 0.4995, 0.0564], ["Ga", 0.4983, 0.8338, 0.0575], ["Ga", 0.5011, 0.3333, 0.0555], ["Ga", 0.6659, 0.6632, 0.0565], ["Ga", 0.8366, 0.0022, 0.0567], ["Ga", 0.6645, 0.1665, 0.0556], ["Ga", 0.8339, 0.5, 0.0543], ["Ga", 0.9998, 0.8341, 0.055], ["Ga", 0.9997, 0.3328, 0.0552], ["N", 0.0, 0.5, 0.0695], ["N", 0.1667, 0.8333, 0.0695], ["N", 0.0, 0.0, 0.0695], ["N", 0.1667, 0.3333, 0.0695], ["N", 0.3333, 0.6667, 0.0695], ["N", 0.3333, 0.1667, 0.0695], ["N", 0.5, 0.5, 0.0695], ["N", 0.6667, 0.8333, 0.0695], ["N", 0.5, 0.0, 0.0695], ["N", 0.6667, 0.3333, 0.0695], ["N", 0.8333, 0.6667, 0.0695], ["N", 0.8333, 0.1667, 0.0695], ["Ga", 0.0, 0.5, 0.1115], ["Ga", 0.1667, 0.8333, 0.1115], ["Ga", 0.0, 0.0, 0.1115], ["Ga", 0.1667, 0.3333, 0.1115], ["Ga", 0.3333, 0.6667, 0.1115], ["Ga", 0.3333, 0.1667, 0.1115], ["Ga", 0.5, 0.5, 0.1115], ["Ga", 0.6667, 0.8333, 0.1115], ["Ga", 0.5, 0.0, 0.1115], ["Ga", 0.6667, 0.3333, 0.1115], ["Ga", 0.8333, 0.6667, 0.1115], ["Ga", 0.8333, 0.1667, 0.1115], ["N", 0.1667, 0.6667, 0.1253], ["N", 0.3333, 1.0, 0.1253], ["N", 0.1667, 0.1667, 0.1253], ["N", 0.3333, 0.5, 0.1253], ["N", 0.5, 0.8333, 0.1253], ["N", 0.5, 0.3333, 0.1253], ["N", 0.6667, 0.6667, 0.1253], ["N", 0.8333, 1.0, 0.1253], ["N", 0.6667, 0.1667, 0.1253], ["N", 0.8333, 0.5, 0.1253], ["N", 0.0, 0.8333, 0.1253], ["N", 1.0, 0.3333, 0.1253], ["Ga", 0.1667, 0.6667, 0.1673], ["Ga", 0.3333, 1.0, 0.1673], ["Ga", 0.1667, 0.1667, 0.1673], ["Ga", 0.3333, 0.5, 0.1673], ["Ga", 0.5, 0.8333, 0.1673], ["Ga", 0.5, 0.3333, 0.1673], ["Ga", 0.6667, 0.6667, 0.1673], ["Ga", 0.8333, 1.0, 0.1673], ["Ga", 0.6667, 0.1667, 0.1673], ["Ga", 0.8333, 0.5, 0.1673], ["Ga", 0.0, 0.8333, 0.1673], ["Ga", 1.0, 0.3333, 0.1673], ["N", 0.0, 0.5, 0.181], ["N", 0.1667, 0.8333, 0.181], ["N", 0.0, 0.0, 0.181], ["N", 0.1667, 0.3333, 0.181], ["N", 0.3333, 0.6667, 0.181], ["N", 0.3333, 0.1667, 0.181], ["N", 0.5, 0.5, 0.181], ["N", 0.6667, 0.8333, 0.181], ["N", 0.5, 0.0, 0.181], ["N", 0.6667, 0.3333, 0.181], ["N", 0.8333, 0.6667, 0.181], ["N", 0.8333, 0.1667, 0.181], ["Ga", 0.0, 0.5, 0.2231], ["Ga", 0.1667, 0.8333, 0.2231], ["Ga", 0.0, 0.0, 0.2231], ["Ga", 0.1667, 0.3333, 0.2231], ["Ga", 0.3333, 0.6667, 0.2231], ["Ga", 0.3333, 0.1667, 0.2231], ["Ga", 0.5, 0.5, 0.2231], ["Ga", 0.6667, 0.8333, 0.2231], ["Ga", 0.5, 0.0, 0.2231], ["Ga", 0.6667, 0.3333, 0.2231], ["Ga", 0.8333, 0.6667, 0.2231], ["Ga", 0.8333, 0.1667, 0.2231], ["N", 0.1667, 0.6667, 0.2368], ["N", 0.3333, 1.0, 0.2368], ["N", 0.1667, 0.1667, 0.2368], ["N", 0.3333, 0.5, 0.2368], ["N", 0.5, 0.8333, 0.2368], ["N", 0.5, 0.3333, 0.2368], ["N", 0.6667, 0.6667, 0.2368], ["N", 0.8333, 1.0, 0.2368], ["N", 0.6667, 0.1667, 0.2368], ["N", 0.8333, 0.5, 0.2368], ["N", 0.0, 0.8333, 0.2368], ["N", 1.0, 0.3333, 0.2368], ["H", 0.3333, 1.0, 0.2587], ["H", 0.1667, 0.1667, 0.2587], ["H", 0.3333, 0.5, 0.2587], ["H", 0.5, 0.8333, 0.2587], ["H", 0.6667, 0.6667, 0.2587], ["H", 0.6667, 0.1667, 0.2587], ["H", 0.8333, 0.5, 0.2587], ["H", 0.0, 0.8333, 0.2587], ["H", 1.0, 0.3333, 0.2587], ["O", 0.423, 0.5895, 0.8003], ["Pr", 0.7653, 0.3742, 0.7895], ["Pr", 0.6043, 0.6918, 0.9333], ["Pr", 0.8514, 0.7439, 0.86], ["Ga", 0.689, 0.1596, 0.6559], ["Ga", 0.5829, 0.5654, 0.8074], ["O", 0.4264, 0.9395, 0.9633], ["Ga", 0.8453, 0.5082, 0.7195], ["O", 0.0449, 0.6034, 0.8991], ["O", 0.6667, 0.7277, 0.8297], ["O", 0.5645, 0.417, 0.8297], ["Pr", 0.1238, 0.2231, 0.6715], ["Pr", 0.852, 0.5395, 0.9349], ["O", 0.3079, 0.8848, 0.9077], ["O", 0.1155, 0.7823, 0.9609], ["O", 0.1545, 0.9224, 0.7692], ["O", 0.0366, 0.4328, 0.7903], ["O", 0.3062, 0.2321, 0.7917], ["O", 0.7704, 0.6126, 0.6412], ["O", 0.015, 0.0351, 0.9576], ["Pr", 0.1878, 0.3485, 0.8068], ["O", 0.4132, 0.6711, 0.9631], ["O", 0.35, 0.3019, 0.6996], ["O", 0.1502, 0.9818, 0.7034], ["O", 0.8594, 0.8696, 0.7654], ["O", 0.9993, 0.5235, 0.7013], ["O", 0.1597, 0.3873, 0.6382], ["O", 0.54, 0.1942, 0.7872], ["O", 0.6844, 0.3316, 0.9576], ["O", 0.1543, 0.8151, 0.6429], ["Ga", 0.0252, 0.9643, 0.7862], ["O", 0.2505, 0.6872, 0.7576], ["O", 0.5205, 0.0057, 0.6419], ["Ga", 0.3392, 0.3126, 0.9469], ["O", 0.7754, 0.1199, 0.9627], ["O", 0.0282, 0.022, 0.6418], ["Ga", 0.2647, 0.4586, 0.8772], ["O", 0.8516, 0.1851, 0.6415], ["O", 0.4412, 0.0893, 0.7311], ["O", 0.7557, 0.2679, 0.8347], ["O", 0.7139, 0.5884, 0.8983], ["O", 0.9987, 0.9493, 0.8251], ["O", 0.0046, 0.2286, 0.8398], ["Pr", 0.3209, 0.0028, 0.6707], ["Pr", 0.1075, 0.6643, 0.7981], ["Pr", 0.6973, 0.6862, 0.7395], ["O", 0.2044, 0.3445, 0.9622], ["O", 0.6123, 0.9896, 0.8557], ["Pr", 0.5066, 0.3782, 0.8808], ["O", 0.2952, 0.34, 0.8525], ["O", 0.5358, 0.5956, 0.6949], ["O", 0.2171, 0.5618, 0.8516], ["O", 0.9729, 0.6344, 0.8385], ["O", 0.0291, 0.2054, 0.7171], ["O", 0.9342, 0.5691, 0.7557], ["Ga", 0.442, 0.2364, 0.8139], ["O", 0.5402, 0.7841, 0.7462], ["O", 0.3765, 0.6844, 0.6418], ["Pr", 0.2465, 0.6958, 0.9387], ["O", 0.7633, 0.8829, 0.7032], ["Pr", 0.4647, 0.9634, 0.776], ["Pr", 0.1705, 0.9776, 0.934], ["O", 0.6464, 0.096, 0.693], ["Pr", 0.1903, 0.7971, 0.868], ["Ga", 0.5954, 0.1524, 0.8559], ["Pr", 0.4622, 0.7351, 0.8447], ["Ga", 0.3892, 0.641, 0.7634], ["Pr", 0.103, 0.1263, 0.8701], ["O", 0.3379, 0.8167, 0.817], ["O", 0.343, 0.1605, 0.9626], ["Pr", 0.8272, 0.0461, 0.7407], ["O", 0.3172, 0.4595, 0.7485], ["O", 0.6089, 0.2435, 0.8902], ["Ga", 0.7299, 0.0057, 0.8882], ["O", 0.0172, 0.4792, 0.9579], ["O", 0.8479, 0.9577, 0.8711], ["Pr", 0.5652, 0.424, 0.6668], ["O", 0.8007, 0.6865, 0.9595], ["O", 0.6634, 0.5314, 0.777], ["O", 0.8228, 0.1881, 0.9004], ["O", 0.356, 0.2143, 0.6431], ["Pr", 0.5888, 0.105, 0.934], ["O", 0.2976, 0.2374, 0.91], ["O", 0.2154, 0.4748, 0.6947], ["Pr", 0.8787, 0.8261, 0.669], ["Pr", 0.1189, 0.7805, 0.7266], ["Pr", 0.9515, 0.3931, 0.8666], ["Pr", 0.5393, 0.8203, 0.6795], ["Pr", 0.822, 0.032, 0.8201], ["O", 0.6878, 0.0298, 0.7832], ["Pr", 0.1566, 0.5969, 0.6622], ["O", 0.5006, 0.4706, 0.958], ["O", 0.8676, 0.6807, 0.7082], ["O", 0.0718, 0.9052, 0.8849], ["Pr", 0.9854, 0.2428, 0.9406], ["O", 0.4198, 0.1259, 0.8452], ["O", 0.6103, 0.8912, 0.9149], ["Ga", 0.3643, 0.4714, 0.7097], ["O", 0.7889, 0.2706, 0.7432], ["O", 0.665, 0.3806, 0.7081], ["O", 0.0291, 0.137, 0.7782], ["O", 0.4394, 0.584, 0.8902], ["Ga", 0.6267, 0.203, 0.7214], ["O", 0.105, 0.3408, 0.8957], ["O", 0.2908, 0.7979, 0.6922], ["Pr", 0.2709, 0.1612, 0.7428], ["O", 0.6901, 0.834, 0.643], ["O", 0.668, 0.3079, 0.6425], ["Pr", 0.0626, 0.415, 0.7372]]}, "structure_after_r2scan": {"lattice_angstrom": [[9.567, 5.524, 0.0], [-9.567, 5.524, 0.0], [0.0, 0.0, 46.572]], "sites_fractional": [["Ga", 0.0016, 0.4984, 0.5937], ["Ga", 0.1575, 0.8265, 0.6035], ["Ga", 0.0077, 0.0069, 0.6042], ["Ga", 0.1674, 0.3407, 0.6033], ["Ga", 0.3477, 0.6735, 0.6042], ["Ga", 0.3373, 0.1793, 0.6054], ["Ga", 0.5048, 0.5052, 0.5947], ["Ga", 0.6709, 0.8395, 0.6046], ["Ga", 0.5027, 0.0006, 0.6039], ["Ga", 0.672, 0.3303, 0.6043], ["Ga", 0.8235, 0.6599, 0.6043], ["Ga", 0.8374, 0.1668, 0.6034], ["N", 0.1726, 0.6664, 0.589], ["N", 0.3308, 0.0024, 0.5918], ["N", 0.1722, 0.1752, 0.5893], ["N", 0.3367, 0.5038, 0.5881], ["N", 0.5059, 0.8392, 0.5886], ["N", 0.5082, 0.3375, 0.5892], ["N", 0.6685, 0.6732, 0.5874], ["N", 0.8396, 0.0027, 0.5892], ["N", 0.6683, 0.1661, 0.5888], ["N", 0.8334, 0.4994, 0.5889], ["N", 0.993, 0.8296, 0.5898], ["N", 0.9995, 0.3316, 0.5869], ["Ga", 0.1701, 0.6692, 0.5463], ["Ga", 0.3336, 0.0008, 0.5485], ["Ga", 0.1672, 0.1673, 0.5476], ["Ga", 0.3318, 0.5004, 0.5462], ["Ga", 0.5018, 0.8349, 0.5472], ["Ga", 0.5006, 0.3315, 0.5465], ["Ga", 0.6689, 0.6703, 0.546], ["Ga", 0.8343, 0.0001, 0.5477], ["Ga", 0.6669, 0.1659, 0.5473], ["Ga", 0.8309, 0.5, 0.5463], ["Ga", 0.9986, 0.8334, 0.5478], ["Ga", 0.9994, 0.3302, 0.5455], ["N", 0.0, 0.5, 0.5329], ["N", 0.1667, 0.8333, 0.5329], ["N", 0.0, 0.0, 0.5329], ["N", 0.1667, 0.3333, 0.5329], ["N", 0.3333, 0.6667, 0.5329], ["N", 0.3333, 0.1667, 0.5329], ["N", 0.5, 0.5, 0.5329], ["N", 0.6667, 0.8333, 0.5329], ["N", 0.5, 0.0, 0.5329], ["N", 0.6667, 0.3333, 0.5329], ["N", 0.8333, 0.6667, 0.5329], ["N", 0.8333, 0.1667, 0.5329], ["Ga", 0.0, 0.5, 0.4909], ["Ga", 0.1667, 0.8333, 0.4909], ["Ga", 0.0, 0.0, 0.4909], ["Ga", 0.1667, 0.3333, 0.4909], ["Ga", 0.3333, 0.6667, 0.4909], ["Ga", 0.3333, 0.1667, 0.4909], ["Ga", 0.5, 0.5, 0.4909], ["Ga", 0.6667, 0.8333, 0.4909], ["Ga", 0.5, 0.0, 0.4909], ["Ga", 0.6667, 0.3333, 0.4909], ["Ga", 0.8333, 0.6667, 0.4909], ["Ga", 0.8333, 0.1667, 0.4909], ["N", 0.1667, 0.6667, 0.4772], ["N", 0.3333, 1.0, 0.4772], ["N", 0.1667, 0.1667, 0.4772], ["N", 0.3333, 0.5, 0.4772], ["N", 0.5, 0.8333, 0.4772], ["N", 0.5, 0.3333, 0.4772], ["N", 0.6667, 0.6667, 0.4772], ["N", 0.8333, 1.0, 0.4772], ["N", 0.6667, 0.1667, 0.4772], ["N", 0.8333, 0.5, 0.4772], ["N", 0.0, 0.8333, 0.4772], ["N", 1.0, 0.3333, 0.4772], ["Ga", 0.1667, 0.6667, 0.4352], ["Ga", 0.3333, 1.0, 0.4352], ["Ga", 0.1667, 0.1667, 0.4352], ["Ga", 0.3333, 0.5, 0.4352], ["Ga", 0.5, 0.8333, 0.4352], ["Ga", 0.5, 0.3333, 0.4352], ["Ga", 0.6667, 0.6667, 0.4352], ["Ga", 0.8333, 1.0, 0.4352], ["Ga", 0.6667, 0.1667, 0.4352], ["Ga", 0.8333, 0.5, 0.4352], ["Ga", 0.0, 0.8333, 0.4352], ["Ga", 1.0, 0.3333, 0.4352], ["N", 0.0, 0.5, 0.4214], ["N", 0.1667, 0.8333, 0.4214], ["N", 0.0, 0.0, 0.4214], ["N", 0.1667, 0.3333, 0.4214], ["N", 0.3333, 0.6667, 0.4214], ["N", 0.3333, 0.1667, 0.4214], ["N", 0.5, 0.5, 0.4214], ["N", 0.6667, 0.8333, 0.4214], ["N", 0.5, 0.0, 0.4214], ["N", 0.6667, 0.3333, 0.4214], ["N", 0.8333, 0.6667, 0.4214], ["N", 0.8333, 0.1667, 0.4214], ["Ga", 0.0, 0.5, 0.3794], ["Ga", 0.1667, 0.8333, 0.3794], ["Ga", 0.0, 0.0, 0.3794], ["Ga", 0.1667, 0.3333, 0.3794], ["Ga", 0.3333, 0.6667, 0.3794], ["Ga", 0.3333, 0.1667, 0.3794], ["Ga", 0.5, 0.5, 0.3794], ["Ga", 0.6667, 0.8333, 0.3794], ["Ga", 0.5, 0.0, 0.3794], ["Ga", 0.6667, 0.3333, 0.3794], ["Ga", 0.8333, 0.6667, 0.3794], ["Ga", 0.8333, 0.1667, 0.3794], ["N", 0.1667, 0.6667, 0.3656], ["N", 0.3333, 1.0, 0.3656], ["N", 0.1667, 0.1667, 0.3656], ["N", 0.3333, 0.5, 0.3656], ["N", 0.5, 0.8333, 0.3656], ["N", 0.5, 0.3333, 0.3656], ["N", 0.6667, 0.6667, 0.3656], ["N", 0.8333, 1.0, 0.3656], ["N", 0.6667, 0.1667, 0.3656], ["N", 0.8333, 0.5, 0.3656], ["N", 0.0, 0.8333, 0.3656], ["N", 1.0, 0.3333, 0.3656], ["H", 0.3333, 1.0, 0.3437], ["H", 0.1667, 0.1667, 0.3437], ["H", 0.3333, 0.5, 0.3437], ["H", 0.5, 0.8333, 0.3437], ["H", 0.6667, 0.6667, 0.3437], ["H", 0.6667, 0.1667, 0.3437], ["H", 0.8333, 0.5, 0.3437], ["H", 0.0, 0.8333, 0.3437], ["H", 1.0, 0.3333, 0.3437], ["Ga", 0.0019, 0.4955, 0.9975], ["Ga", 0.1592, 0.8276, 0.9998], ["Ga", 0.0013, 0.006, 0.9965], ["Ga", 0.1704, 0.3325, 0.0012], ["Ga", 0.3476, 0.6647, 0.0], ["Ga", 0.333, 0.1623, 0.0015], ["Ga", 0.4968, 0.4933, 0.998], ["Ga", 0.6652, 0.8334, 0.008], ["Ga", 0.4866, 0.991, 0.0], ["Ga", 0.6659, 0.332, 0.9966], ["Ga", 0.8302, 0.6738, 0.9979], ["Ga", 0.8157, 0.1565, 0.0001], ["N", 0.1723, 0.663, 0.0118], ["N", 0.3232, 0.993, 0.015], ["N", 0.1663, 0.1649, 0.0142], ["N", 0.3362, 0.4967, 0.0148], ["N", 0.5006, 0.8347, 0.0159], ["N", 0.5022, 0.3324, 0.0132], ["N", 0.6598, 0.6621, 0.0136], ["N", 0.8341, 0.9994, 0.0139], ["N", 0.6547, 0.1629, 0.0138], ["N", 0.8355, 0.5038, 0.011], ["N", 0.9956, 0.8364, 0.0129], ["N", 0.9944, 0.3251, 0.0123], ["Ga", 0.1673, 0.666, 0.0546], ["Ga", 0.3317, 0.9991, 0.056], ["Ga", 0.1664, 0.1659, 0.0556], ["Ga", 0.3342, 0.4996, 0.0559], ["Ga", 0.4983, 0.8339, 0.0572], ["Ga", 0.501, 0.3334, 0.055], ["Ga", 0.6657, 0.6636, 0.0561], ["Ga", 0.8363, 0.0022, 0.0562], ["Ga", 0.6644, 0.1668, 0.0553], ["Ga", 0.8336, 0.5003, 0.054], ["Ga", 0.9994, 0.8344, 0.0548], ["Ga", 0.9994, 0.3327, 0.0548], ["N", 0.0, 0.5, 0.0695], ["N", 0.1667, 0.8333, 0.0695], ["N", 0.0, 0.0, 0.0695], ["N", 0.1667, 0.3333, 0.0695], ["N", 0.3333, 0.6667, 0.0695], ["N", 0.3333, 0.1667, 0.0695], ["N", 0.5, 0.5, 0.0695], ["N", 0.6667, 0.8333, 0.0695], ["N", 0.5, 0.0, 0.0695], ["N", 0.6667, 0.3333, 0.0695], ["N", 0.8333, 0.6667, 0.0695], ["N", 0.8333, 0.1667, 0.0695], ["Ga", 0.0, 0.5, 0.1115], ["Ga", 0.1667, 0.8333, 0.1115], ["Ga", 0.0, 0.0, 0.1115], ["Ga", 0.1667, 0.3333, 0.1115], ["Ga", 0.3333, 0.6667, 0.1115], ["Ga", 0.3333, 0.1667, 0.1115], ["Ga", 0.5, 0.5, 0.1115], ["Ga", 0.6667, 0.8333, 0.1115], ["Ga", 0.5, 0.0, 0.1115], ["Ga", 0.6667, 0.3333, 0.1115], ["Ga", 0.8333, 0.6667, 0.1115], ["Ga", 0.8333, 0.1667, 0.1115], ["N", 0.1667, 0.6667, 0.1253], ["N", 0.3333, 1.0, 0.1253], ["N", 0.1667, 0.1667, 0.1253], ["N", 0.3333, 0.5, 0.1253], ["N", 0.5, 0.8333, 0.1253], ["N", 0.5, 0.3333, 0.1253], ["N", 0.6667, 0.6667, 0.1253], ["N", 0.8333, 1.0, 0.1253], ["N", 0.6667, 0.1667, 0.1253], ["N", 0.8333, 0.5, 0.1253], ["N", 0.0, 0.8333, 0.1253], ["N", 1.0, 0.3333, 0.1253], ["Ga", 0.1667, 0.6667, 0.1673], ["Ga", 0.3333, 1.0, 0.1673], ["Ga", 0.1667, 0.1667, 0.1673], ["Ga", 0.3333, 0.5, 0.1673], ["Ga", 0.5, 0.8333, 0.1673], ["Ga", 0.5, 0.3333, 0.1673], ["Ga", 0.6667, 0.6667, 0.1673], ["Ga", 0.8333, 1.0, 0.1673], ["Ga", 0.6667, 0.1667, 0.1673], ["Ga", 0.8333, 0.5, 0.1673], ["Ga", 0.0, 0.8333, 0.1673], ["Ga", 1.0, 0.3333, 0.1673], ["N", 0.0, 0.5, 0.181], ["N", 0.1667, 0.8333, 0.181], ["N", 0.0, 0.0, 0.181], ["N", 0.1667, 0.3333, 0.181], ["N", 0.3333, 0.6667, 0.181], ["N", 0.3333, 0.1667, 0.181], ["N", 0.5, 0.5, 0.181], ["N", 0.6667, 0.8333, 0.181], ["N", 0.5, 0.0, 0.181], ["N", 0.6667, 0.3333, 0.181], ["N", 0.8333, 0.6667, 0.181], ["N", 0.8333, 0.1667, 0.181], ["Ga", 0.0, 0.5, 0.2231], ["Ga", 0.1667, 0.8333, 0.2231], ["Ga", 0.0, 0.0, 0.2231], ["Ga", 0.1667, 0.3333, 0.2231], ["Ga", 0.3333, 0.6667, 0.2231], ["Ga", 0.3333, 0.1667, 0.2231], ["Ga", 0.5, 0.5, 0.2231], ["Ga", 0.6667, 0.8333, 0.2231], ["Ga", 0.5, 0.0, 0.2231], ["Ga", 0.6667, 0.3333, 0.2231], ["Ga", 0.8333, 0.6667, 0.2231], ["Ga", 0.8333, 0.1667, 0.2231], ["N", 0.1667, 0.6667, 0.2368], ["N", 0.3333, 1.0, 0.2368], ["N", 0.1667, 0.1667, 0.2368], ["N", 0.3333, 0.5, 0.2368], ["N", 0.5, 0.8333, 0.2368], ["N", 0.5, 0.3333, 0.2368], ["N", 0.6667, 0.6667, 0.2368], ["N", 0.8333, 1.0, 0.2368], ["N", 0.6667, 0.1667, 0.2368], ["N", 0.8333, 0.5, 0.2368], ["N", 0.0, 0.8333, 0.2368], ["N", 1.0, 0.3333, 0.2368], ["H", 0.3333, 1.0, 0.2587], ["H", 0.1667, 0.1667, 0.2587], ["H", 0.3333, 0.5, 0.2587], ["H", 0.5, 0.8333, 0.2587], ["H", 0.6667, 0.6667, 0.2587], ["H", 0.6667, 0.1667, 0.2587], ["H", 0.8333, 0.5, 0.2587], ["H", 0.0, 0.8333, 0.2587], ["H", 1.0, 0.3333, 0.2587], ["O", 0.4213, 0.623, 0.8018], ["Pr", 0.7608, 0.4042, 0.7883], ["Pr", 0.597, 0.6941, 0.932], ["Pr", 0.8467, 0.7588, 0.8597], ["Ga", 0.6897, 0.1623, 0.6577], ["Ga", 0.5792, 0.5969, 0.8077], ["O", 0.4297, 0.9447, 0.9632], ["Ga", 0.8562, 0.5298, 0.7198], ["O", 0.0329, 0.5983, 0.9004], ["O", 0.6645, 0.7542, 0.8313], ["O", 0.5603, 0.4448, 0.8298], ["Pr", 0.1355, 0.2248, 0.6755], ["Pr", 0.8446, 0.5413, 0.9342], ["O", 0.303, 0.8895, 0.908], ["O", 0.1158, 0.7948, 0.9609], ["O", 0.1597, 0.9521, 0.7686], ["O", 0.0452, 0.4702, 0.789], ["O", 0.2835, 0.2447, 0.7918], ["O", 0.7529, 0.6116, 0.6409], ["O", 0.0129, 0.0427, 0.9576], ["Pr", 0.1807, 0.3745, 0.8068], ["O", 0.4114, 0.6764, 0.9627], ["O", 0.3581, 0.3207, 0.7032], ["O", 0.1768, 0.0076, 0.7028], ["O", 0.8545, 0.8951, 0.7677], ["O", 0.0161, 0.5435, 0.706], ["O", 0.1549, 0.3828, 0.64], ["O", 0.5266, 0.2462, 0.7791], ["O", 0.6808, 0.3312, 0.957], ["O", 0.1309, 0.7888, 0.6418], ["Ga", 0.0331, 0.0038, 0.7843], ["O", 0.2869, 0.7621, 0.7628], ["O", 0.5177, 0.0117, 0.6438], ["Ga", 0.3341, 0.3152, 0.946], ["O", 0.7725, 0.1229, 0.962], ["O", 0.0426, 0.0214, 0.643], ["Ga", 0.2583, 0.4598, 0.878], ["O", 0.8473, 0.1812, 0.6421], ["O", 0.4534, 0.0844, 0.7339], ["O", 0.7516, 0.2983, 0.8332], ["O", 0.7101, 0.5984, 0.8979], ["O", 0.0048, 0.9729, 0.8235], ["O", 0.9976, 0.2437, 0.8388], ["Pr", 0.2974, 0.9881, 0.6648], ["Pr", 0.0978, 0.6938, 0.7966], ["Pr", 0.7186, 0.7073, 0.7388], ["O", 0.1995, 0.347, 0.9619], ["O", 0.6165, 0.008, 0.8533], ["Pr", 0.5034, 0.3932, 0.88], ["O", 0.2955, 0.3526, 0.8516], ["O", 0.5428, 0.6043, 0.6948], ["O", 0.2108, 0.5684, 0.8549], ["O", 0.9626, 0.6468, 0.8384], ["O", 0.0067, 0.2018, 0.7156], ["O", 0.922, 0.603, 0.757], ["Ga", 0.4391, 0.2751, 0.8108], ["O", 0.545, 0.7774, 0.74], ["O", 0.3724, 0.6909, 0.6425], ["Pr", 0.2425, 0.7062, 0.939], ["O", 0.7659, 0.8935, 0.7029], ["Pr", 0.4454, 0.9986, 0.7866], ["Pr", 0.167, 0.9861, 0.9318], ["O", 0.6618, 0.1086, 0.6956], ["Pr", 0.1716, 0.7864, 0.8687], ["Ga", 0.5938, 0.1673, 0.8527], ["Pr", 0.4562, 0.7522, 0.8474], ["Ga", 0.3977, 0.6784, 0.7639], ["Pr", 0.1001, 0.1329, 0.8661], ["O", 0.3123, 0.8266, 0.8249], ["O", 0.3369, 0.1625, 0.962], ["Pr", 0.8016, 0.0493, 0.7406], ["O", 0.3089, 0.4909, 0.7506], ["O", 0.5764, 0.2332, 0.8882], ["Ga", 0.7312, 0.0218, 0.8862], ["O", 0.0132, 0.4831, 0.9579], ["O", 0.852, 0.9777, 0.8699], ["Pr", 0.5658, 0.424, 0.6693], ["O", 0.795, 0.6884, 0.9596], ["O", 0.6524, 0.5548, 0.7775], ["O", 0.8118, 0.2021, 0.9001], ["O", 0.3619, 0.2225, 0.6443], ["Pr", 0.5847, 0.1079, 0.9321], ["O", 0.2955, 0.2423, 0.9089], ["O", 0.2179, 0.4737, 0.6961], ["Pr", 0.8649, 0.8291, 0.6676], ["Pr", 0.14, 0.8046, 0.7262], ["Pr", 0.9491, 0.3992, 0.8654], ["Pr", 0.5362, 0.8255, 0.682], ["Pr", 0.8175, 0.0367, 0.8178], ["O", 0.6558, 0.0232, 0.7845], ["Pr", 0.1566, 0.5906, 0.6639], ["O", 0.4957, 0.473, 0.9577], ["O", 0.8827, 0.6994, 0.7059], ["O", 0.0632, 0.9119, 0.8846], ["Pr", 0.9826, 0.2515, 0.9395], ["O", 0.4317, 0.1333, 0.8333], ["O", 0.6084, 0.8973, 0.9116], ["Ga", 0.3746, 0.4932, 0.7131], ["O", 0.7942, 0.2842, 0.7466], ["O", 0.6736, 0.3923, 0.7105], ["O", 0.0069, 0.1638, 0.7789], ["O", 0.4326, 0.5852, 0.8919], ["Ga", 0.6341, 0.2121, 0.724], ["O", 0.0965, 0.3344, 0.8951], ["O", 0.2953, 0.8044, 0.6914], ["Pr", 0.3149, 0.1796, 0.7441], ["O", 0.6833, 0.8402, 0.6432], ["O", 0.6745, 0.3139, 0.6439], ["Pr", 0.0579, 0.4042, 0.738]]}, "definitions": "The barrier for holes is the channel's valence edge less the insulator's, and that for electrons is the insulator's conduction edge less the channel's. By our own rule, the glass's valence edge passes over one filled level for every 20 anions, which in oxides usually puts it 0.2 to 0.7 eV under the highest, and with nitrogen can put it further. Its conduction edge passes over up to as many empty levels that are spread over fewer than ten atoms.", "run_times": ["r²SCAN and HSE06 on the channel's crystal in our DFT code (4 atoms): 11 s on 16 vCPUs (Intel Xeon).", "melt, quench and vibrations of the glass with PET-MAD, 6 runs (100 atoms): 1,234 to 2,004 s each on 4 vCPUs (AMD EPYC, Intel Xeon).", "r²SCAN relaxation of the glass in our DFT code, 6 runs (100 atoms): 270 to 1,003 s each on 16 vCPUs (AMD EPYC, Intel Xeon).", "levels of the glass in our DFT code, once with HSE06 and twice with dielectric-dependent PBE0, 6 runs (100 atoms): 258 to 734 s each on 16 vCPUs (AMD EPYC, Intel Xeon).", "melt and quench of the insulator on the channel with PET-MAD, 10 runs (277 atoms): 893 to 1,693 s each on 16 vCPUs (AMD EPYC, Intel Xeon).", "r²SCAN relaxation of the stack in our DFT code, 10 runs (367 atoms): 499 to 2,370 s each on 16 vCPUs (AMD EPYC, Intel Xeon)."]}